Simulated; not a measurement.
{"formula": "NH4Fe(SO4)2", "space_group": "R3", "property": "orbital make-up of the electronic states", "method": {"name": "r²SCAN+U+rVV10 (U = 2.5 eV on Fe), with Löwdin's projections of the states", "program": "our DFT code", "known_error": "In our tests on eleven compounds of Cr to Ni, VASP's U, which acts on other orbitals than our DFT code's, gave the d states 1 to 9 points more of the valence edge, in one made the lowest empty state another band's, and moved the d states' centre up by up to 0.4 eV and the anion's p down by up to 0.6 in the five where those were compared, while another choice of orbitals often changes a share by 10 to 60% of itself."}, "notes": ["Our DFT code projects the states on free atoms' orbitals, made orthogonal by Löwdin's method, and our own script averages over energy, so counts and shares are approximate.", "A shell's centre is the mean energy of the middle 80% of its filled states, over all its element's atoms, and its marks are the means around their 10% and 90% points. Its count includes its share of the bonds, so a formally empty shell has one too.", "What a shell has below the lowest energy that is counted, as in the 2s bands of N, O and F, is left out, so its count can be short.", "Energies are from the valence-band top, and states are counted down to −12 eV. A shell may have gaps between its marks, so its centre is a mean and needn't be a level. Weight in a distant band can pull a mark far out, and the centre too.", "The U lowers the filled states of the shell that it acts on and raises the empty ones, so these figures depend on its size.", "The shares of the highest filled and the lowest empty state are means over any states that are degenerate with them. Those within 0.3 eV can differ, since a flatter band nearby can outweigh that state.", "The rest of the states lies in shells that aren't named, such as most elements' outer s, or in no orbital, as between the atoms. Most metals' empty p shells aren't projected on, so their neighbours' counts and shares take in part of that weight.", "The remaining notes are on the crystal's structure and ground state.", "In our tests on oxides, the gap in r²SCAN with a U missed measured ones by 0.5 eV on average, and was about as often too wide as too narrow.", "r²SCAN+U+rVV10 can choose the wrong magnetic order, or give one to a crystal that really has none."], "values": {"filled_shells": {"N 2p": {"electrons_per_atom": 4.2, "centre_eV": -6.49, "lower_mark_eV": -7.0, "upper_mark_eV": -4.7}, "H 1s": {"electrons_per_atom": 0.5, "centre_eV": -6.61, "lower_mark_eV": -7.1, "upper_mark_eV": -5.9}, "Fe 3d": {"electrons_per_atom": 5.6, "centre_eV": -5.84, "lower_mark_eV": -8.2, "upper_mark_eV": -2.0}, "S 3p": {"electrons_per_atom": 1.2, "centre_eV": -6.09, "lower_mark_eV": -7.7, "upper_mark_eV": -3.2}, "O 2p": {"electrons_per_atom": 4.9, "centre_eV": -2.88, "lower_mark_eV": -7.4, "upper_mark_eV": -0.4}}, "shares_within_0.3_eV_of_the_valence_band_top_percent": {"O 2p": 95, "Fe 3d": 3, "the rest": 1}, "shares_within_0.3_eV_of_the_conduction_band_bottom_percent": {"Fe 3d": 90, "O 2p": 8, "S 3p": 1, "the rest": 1}, "shares_of_the_highest_filled_state_percent": {"O 2p": 94, "Fe 3d": 4, "N 2p": 1, "the rest": 1}, "shares_of_the_lowest_empty_state_percent": {"Fe 3d": 93, "O 2p": 5, "S 3p": 1, "the rest": 1}}, "structure": {"cell": {"a": 4.807, "c": 23.637}, "sites": [["N", "3a", 0, 0, 0], ["H", "3a", 0, 0, 0.0432], ["H", "9b", 0.0992, 0.5496, 0.6529], ["Fe", "3a", 0, 0, 0.4927], ["S", "3a", 0, 0, 0.2303], ["S", "3a", 0, 0, 0.7545], ["O", "3a", 0, 0, 0.2922], ["O", "3a", 0, 0, 0.6935], ["O", "9b", 0.0282, 0.6364, 0.8762], ["O", "9b", 0.0566, 0.3629, 0.4432]], "relaxed_in": "r²SCAN+U+rVV10 (U = 2.5 eV on Fe)", "starting_structure": "a calculated one from the Materials Project"}, "ground_state": {"method": "r²SCAN+U+rVV10", "program": "our DFT code", "energy_above_hull_meV_per_atom": 0, "magnetic_order": "antiferromagnetic"}, "run_times": {"this_property": ["Our DFT code, r²SCAN+U+rVV10 single point with density of states (32 atoms, 72 k-points, 588-point k-mesh for the density of states, spin-polarised): 5.8 min on 16 vCPUs (Intel Xeon)."]}}